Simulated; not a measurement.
{"subject": "A step of wet etching: the Si–Ge bond of Si(GeH₃)₂(OH)–GeH₃, attacked in water by water, helped by NH₃, with 3 further water molecules", "context": "The cluster is a free molecule that stands for one site of SiGe, with no lattice to hold it. The etchant is met in ammonia and the SC-1 clean. Clusters and etchants are crossed systematically, so this needn't be a workable etch, and one step's rate isn't a film's etch rate.", "cluster_smiles": "O[Si:1]([GeH3])([GeH3])[GeH3:2]", "etchant_smiles": "[OH2:3].N", "numbered_atoms": "1 is the centre, 2 leaves it, and 3 or an atom like it attacks. Protons on N, O, S and halogens are free to move, so the names are of the starting forms.", "total_charge": 0, "method": {"search": "A learned potential (OrbMol-v2), with a correction for the solvent that we fitted to DFT, searched at random for the complexes, intermediates and saddles, with protons passing directly or by way of the other molecules. It kept only paths on which the named etchant breaks the named bond, though a water may bind the centre too, and which leave the cluster's other bonds whole. So an attack by another of the molecules, on another bond or on a capping group may be faster. Most of that search ran on a quicker network that we taught to copy the potential, which then refined the lowest. All structures are closed shells, so no path by way of radicals, or of the solid's own electrons and holes, was searched.", "structures_and_vibrations": "B3LYP-D4 in PySCF, in a C-PCM continuum of water with SMD's radii (but at least 2 Å for metals), then converged the lowest candidates, followed each saddle downhill to both its ends by relaxations in short steps, and gave the vibrations, by differences of its forces. Its basis is def2-SVP on H to F, and def2-TZVP on heavier atoms without the main groups' f functions, with diffuse functions on N, chalcogens and halogens. Every structure, vibration and energy here is from DFT or beyond. ", "energies": "Final energies are single points by PySCF, in the def2-TZVPD basis with density fitting, in SMD's continuum of water at 25 °C, with SMD18's radii for Br and I and at least 2 Å for each metal. Elements past Kr have def2's scalar-relativistic core potentials, and there is no other relativity, no spin–orbit coupling and no counterpoise correction. The second continuum is C-PCM, with 1.2 times the van der Waals radii (1.32 Å for H, and at least 2.4 Å for metals) and no surface tensions. The values in a vacuum are on the same structures. There most ions with two or more negative charges don't bind their last electrons, which only the basis holds in. CCSD(T) is a composite estimate of its basis limit in a vacuum, with ωB97M-V's solvation energy added: Hartree–Fock in quadruple zeta, MP2's correlation extrapolated from triple and quadruple zeta (both by PySCF), and Psi4's DLPNO-CCSD(T) less its local MP2 in triple zeta, with its normal cut-offs, but for a tight one on pairs and looser ones on triples. The bases are jun-cc-pV(n+d)Z for H, B to F and Al to Cl, cc-pwCVnZ for the d block, and aug-cc-pwCVnZ less its highest diffuse shell for the heavier p block, with core potentials from Cu on. The d block's outer cores and the heavier p block's d shells are correlated, and other cores are frozen. On 14 small reactions of ours, the local approximation was 0.014 eV (0.6% of their mean size) from canonical CCSD(T) on average, and at most 0.04 eV (3%), and bound every complex a little too weakly.", "charges_and_bond_orders": "Charges, Wiberg's bond orders (both in intrinsic atomic orbitals) and frontier levels are ωB97M-V's in SMD. Atoms are numbered by their lines in that point's own structure, and angles are in degrees.", "free_energies": "A free energy adds to each method's energy the zero-point and thermal terms of a rigid rotor and harmonic oscillator, with Grimme's free-rotor entropy for soft modes, at 1 mol/L. Each state is the lowest arrangement that was found for it, with no symmetry number or entropy of conformers, so values are for one bond. Changes of conformer and of hydrogen bonds, the moves of protons away from an intermediate's centre or within the reactants' and products' complexes, and a metal's uptake of water are all taken to be fast.", "barriers_and_rates": "The barrier is the largest rise in free energy along the path, from the separate reactants, their complex, or any intermediate that is reached before that rise's top. B3LYP-D4, with estimated thermal terms, judges which minima off the path are so reached. But where such a minimum seemed deep enough to raise the barrier, and its way in lay within about 30 kJ/mol of that top, ωB97M-V at 25 °C settles it for all methods. Every method's barrier is along the path that is lowest by ωB97M-V, which needn't be its own lowest. Rates are Eyring's, with no tunnelling or recrossing. The continuum is that of pure water at 25 °C at every temperature, which is a rough stand-in for a hot or concentrated bath, and its own entropy is counted in the energy. Bringing molecules together costs a gas's entropy here, so a barrier from the separate reactants probably grows too fast with temperature, by roughly 15 kJ/mol in 100 K, and these rates give no reliable activation energy."}, "known_errors": "These calculations missed their check against measurements, in every method. On 31 measured rates of molecules in water, ωB97M-V's barriers are 13 kJ/mol (17%) off on average, which is over a hundredfold in rate. It orders 49 of 53 clearly different pairs of molecules' rates rightly, but its differences are about as far off as the measured ones are large. Against 19 etch rates of Si, Ge and their compounds, each taken as one site's barrier, it's 27 kJ/mol (30%) off, and orders only 16 of 21 clear pairs rightly, so it doesn't predict selectivities. Its 22 activation energies are 30 kJ/mol (51%) too low on average. No molecule tested an oxidation, fluoride's attack on Si, or any bond of Si or Ge but Si–O, and nothing tested HfO₂, ZrO₂, a low-k film or any III–V compound but AlN. For bonds of Ge, ωB97M-V rightly makes SiGe slower than Si in TMAH, but with a barrier 40 kJ/mol (46%) too high. That of Ge in H₂O₂ is 57 (83%) too high, which wrongly makes it slower than Si there, though it really etches far faster. Water's own path also runs in such a bath, so a barrier above water's doesn't mean that this etchant slows the step. In our own tests, three new searches in place of the one, with an earlier and less thorough way of following them up, moved 102 barriers by 4 kJ/mol (6%) on average, 13 of them by over 10, and by at most 26. Converging and vibrating the structures again in a triple-zeta basis on every atom moved 21 smaller cases' barriers by 1.2 kJ/mol (1.4%) on average, and by at most 4. The forces leave out the grid's response. Adding it, on a finer grid, moved 34 structures' free energies by 0.3 kJ/mol on average (0.4% of a typical barrier), and by at most 3.", "separate_reactants": {"about": "The zero of every level is the cluster alone at 1 mol/L, and the etchant together with its waters at 1 mol/L, each in the continuum.", "cluster": {"centre": "Si2", "centre's_charge": 0.64, "centre's_neighbours": [{"atoms": "Si2–Ge5", "group": "GeH₃, which leaves", "length_ang": 2.399, "bond_order": 0.94, "charge": 0.19}, {"atoms": "Si2–O1", "group": "OH", "length_ang": 1.68, "bond_order": 0.74, "charge": -0.9, "hydrogen_bonds_accepted": 0, "angle_from_the_leaving_atom": 111}, {"atoms": "Si2–Ge3", "group": "GeH₃", "length_ang": 2.399, "bond_order": 0.94, "charge": 0.19, "angle_from_the_leaving_atom": 109}, {"atoms": "Si2–Ge4", "group": "GeH₃", "length_ang": 2.391, "bond_order": 0.97, "charge": 0.22, "angle_from_the_leaving_atom": 110}], "highest_filled_eV": -9.041, "lowest_empty_eV": 0.87}, "etchant_with_its_waters": {"molecules": "NH₃ + 4 H₂O", "highest_filled_eV": -10.638, "imaginary_modes_counted_as_real_per_cm": ["34i"]}}, "mechanism": "direct: no adduct of the new group was found to lie on the path", "lowest_path_found": [{"point": "the reactants' complex", "molecules": "Ge₃SiH₉O⁻ + NH₄⁺ + 4 H₂O", "free_energy_at_25_C_kJ_per_mol": {"ωB97M-V": 19.4, "PBE0-D3(BJ)": 7.6, "r²SCAN-D4": 3.5, "LC-ωPBE-D3(BJ)": 15.5, "ωB97M-V in C-PCM": 17.0}, "energy_without_thermal_terms_by_ωB97M-V_kJ_per_mol": -46.6, "centre": "Si2", "centre's_charge": 0.69, "centre's_neighbours": [{"atoms": "Si2–Ge5", "group": "GeH₃, which leaves", "length_ang": 2.405, "bond_order": 0.92, "charge": 0.16}, {"atoms": "Si2–O1", "group": "O", "length_ang": 1.621, "bond_order": 0.89, "charge": -1.01, "hydrogen_bonds_accepted": 3, "angle_from_the_leaving_atom": 112}, {"atoms": "Si2–Ge3", "group": "GeH₃", "length_ang": 2.405, "bond_order": 0.92, "charge": 0.16, "angle_from_the_leaving_atom": 107}, {"atoms": "Si2–Ge4", "group": "GeH₃", "length_ang": 2.406, "bond_order": 0.92, "charge": 0.15, "angle_from_the_leaving_atom": 107}]}, {"point": "saddle 1", "what": "Between the two ends of its descents, Si2–O6 forms, Si2–Ge5 breaks and H21 moves from O6 to N7.", "unstable_mode_per_cm": "688i", "that_mode_mostly_changes": ["N7–H21", "O6–H21"], "free_energy_at_25_C_kJ_per_mol": {"ωB97M-V": 56.4, "PBE0-D3(BJ)": 53.3, "r²SCAN-D4": 44.4, "LC-ωPBE-D3(BJ)": 60.3, "ωB97M-V in C-PCM": 54.2}, "energy_without_thermal_terms_by_ωB97M-V_kJ_per_mol": 2.2, "centre": "Si2", "centre's_charge": 0.85, "centre's_neighbours": [{"atoms": "Si2–Ge5", "group": "GeH₃, which leaves", "length_ang": 2.585, "bond_order": 0.69, "charge": -0.05}, {"atoms": "Si2–O1", "group": "OH", "length_ang": 1.696, "bond_order": 0.69, "charge": -0.87, "hydrogen_bonds_accepted": 1, "angle_from_the_leaving_atom": 93}, {"atoms": "Si2–Ge3", "group": "GeH₃", "length_ang": 2.409, "bond_order": 0.91, "charge": 0.15, "angle_from_the_leaving_atom": 90}, {"atoms": "Si2–Ge4", "group": "GeH₃", "length_ang": 2.406, "bond_order": 0.91, "charge": 0.15, "angle_from_the_leaving_atom": 90}, {"atoms": "Si2–O6", "group": "OH₂", "length_ang": 1.896, "bond_order": 0.4, "charge": -0.79, "hydrogen_bonds_accepted": 0, "angle_from_the_leaving_atom": 180}], "other_changing_bonds": [{"atoms": "O6–H21", "length_ang": 1.169, "bond_order": 0.47}, {"atoms": "N7–H21", "length_ang": 1.343, "bond_order": 0.39}]}, {"point": "intermediate 1", "what": "an intermediate with the bond broken and a new group on the centre", "molecules": "Ge₂SiH₈O₂ + GeH₃⁻ + NH₄⁺ + 3 H₂O", "free_energy_at_25_C_kJ_per_mol": {"ωB97M-V": 18.1, "PBE0-D3(BJ)": 19.6, "r²SCAN-D4": 13.3, "LC-ωPBE-D3(BJ)": 35.1, "ωB97M-V in C-PCM": 17.0}, "energy_without_thermal_terms_by_ωB97M-V_kJ_per_mol": -46.7, "centre": "Si2", "centre's_charge": 1.1, "centre's_neighbours": [{"atoms": "Si2–Ge5", "group": "GeH₃, which leaves", "length_ang": 4.232, "bond_order": 0, "charge": -0.37}, {"atoms": "Si2–O1", "group": "OH", "length_ang": 1.663, "bond_order": 0.75, "charge": -0.9, "hydrogen_bonds_accepted": 1, "angle_from_the_leaving_atom": 94}, {"atoms": "Si2–Ge3", "group": "GeH₃", "length_ang": 2.394, "bond_order": 0.93, "charge": 0.17, "angle_from_the_leaving_atom": 76}, {"atoms": "Si2–Ge4", "group": "GeH₃", "length_ang": 2.393, "bond_order": 0.93, "charge": 0.18, "angle_from_the_leaving_atom": 149}, {"atoms": "Si2–O8", "group": "OH", "length_ang": 1.661, "bond_order": 0.75, "charge": -0.88, "hydrogen_bonds_accepted": 1, "angle_from_the_leaving_atom": 45}]}, {"point": "saddle 2", "what": "Between the two ends of its descents, H11 moves from O1 to Ge5.", "unstable_mode_per_cm": "1413i", "that_mode_mostly_changes": ["O1–H11", "Ge5–H11"], "free_energy_at_25_C_kJ_per_mol": {"ωB97M-V": 32.2, "PBE0-D3(BJ)": 28.4, "r²SCAN-D4": 14.0, "LC-ωPBE-D3(BJ)": 41.0, "ωB97M-V in C-PCM": 29.1}, "energy_without_thermal_terms_by_ωB97M-V_kJ_per_mol": -23.6, "centre": "Si2", "centre's_charge": 1.11, "centre's_neighbours": [{"atoms": "Si2–Ge5", "group": "GeH₃, which leaves", "length_ang": 4.077, "bond_order": 0, "charge": -0.1}, {"atoms": "Si2–O1", "group": "OH", "length_ang": 1.628, "bond_order": 0.86, "charge": -0.98, "hydrogen_bonds_accepted": 1, "angle_from_the_leaving_atom": 43}, {"atoms": "Si2–Ge3", "group": "GeH₃", "length_ang": 2.4, "bond_order": 0.91, "charge": 0.15, "angle_from_the_leaving_atom": 74}, {"atoms": "Si2–Ge4", "group": "GeH₃", "length_ang": 2.398, "bond_order": 0.91, "charge": 0.15, "angle_from_the_leaving_atom": 146}, {"atoms": "Si2–O6", "group": "OH", "length_ang": 1.678, "bond_order": 0.71, "charge": -0.9, "hydrogen_bonds_accepted": 1, "angle_from_the_leaving_atom": 102}], "other_changing_bonds": [{"atoms": "O1–H11", "length_ang": 1.276, "bond_order": 0.35}, {"atoms": "Ge5–H11", "length_ang": 1.822, "bond_order": 0.57}]}, {"point": "the products' complex", "molecules": "Ge₂SiH₇O₂⁻ + GeH₄ + NH₄⁺ + 3 H₂O", "free_energy_at_25_C_kJ_per_mol": {"ωB97M-V": -60.0, "PBE0-D3(BJ)": -50.6, "r²SCAN-D4": -65.3, "LC-ωPBE-D3(BJ)": -58.8, "ωB97M-V in C-PCM": -51.3}, "energy_without_thermal_terms_by_ωB97M-V_kJ_per_mol": -108.8, "centre": "Si2", "centre's_charge": 1.16, "centre's_neighbours": [{"atoms": "Si2–Ge5", "group": "GeH₄, which leaves", "length_ang": 4.41, "bond_order": 0, "charge": 0.38}, {"atoms": "Si2–O1", "group": "O", "length_ang": 1.613, "bond_order": 0.89, "charge": -1.01, "hydrogen_bonds_accepted": 3}, {"atoms": "Si2–Ge3", "group": "GeH₃", "length_ang": 2.405, "bond_order": 0.9, "charge": 0.13}, {"atoms": "Si2–Ge4", "group": "GeH₃", "length_ang": 2.41, "bond_order": 0.87, "charge": 0.11}, {"atoms": "Si2–O8", "group": "OH", "length_ang": 1.664, "bond_order": 0.74, "charge": -0.93, "hydrogen_bonds_accepted": 0}], "imaginary_modes_counted_as_real_per_cm": ["40i", "8i"]}], "barrier": {"at_25_C_kJ_per_mol": {"ωB97M-V": 56.4, "PBE0-D3(BJ)": 53.3, "r²SCAN-D4": 44.4, "LC-ωPBE-D3(BJ)": 60.3, "ωB97M-V in C-PCM": 54.2}, "range_over_the_methods_kJ_per_mol": 15.9, "that_range_as_percent_of_ωB97M-V's_barrier": 28, "by_ωB97M-V_it_runs": "from the separate reactants to saddle 1", "its_parts_by_ωB97M-V_kJ_per_mol": {"energy_in_a_vacuum": -3.2, "the_continuum": 5.5, "zero_point_energy": -1.4, "thermal_enthalpy": -0.2, "minus_T_times_entropy": 55.8}, "the_same_rise_by_the_structures'_B3LYP-D4_kJ_per_mol": 68.6}, "rates": [{"celsius": 25, "barrier_by_ωB97M-V_kJ_per_mol": 56.4, "log10_of_the_rate_per_second_with_1_mol_per_L_of_etchant": {"ωB97M-V": 2.9, "PBE0-D3(BJ)": 3.5, "r²SCAN-D4": 5.0, "LC-ωPBE-D3(BJ)": 2.2, "ωB97M-V in C-PCM": 3.3}, "log10_of_the_dilute_rate_constant_from_the_separate_reactants_by_ωB97M-V_L_per_mol_s": 2.9}, {"celsius": 80, "barrier_by_ωB97M-V_kJ_per_mol": 67.2, "log10_of_the_rate_per_second_with_1_mol_per_L_of_etchant": {"ωB97M-V": 2.9, "PBE0-D3(BJ)": 3.4, "r²SCAN-D4": 4.7, "LC-ωPBE-D3(BJ)": 2.4, "ωB97M-V in C-PCM": 3.3}}], "another_path": {"mechanism": "associative: the centre takes a new group, and the bond breaks afterwards", "points": ["the reactants' complex", {"point": "saddle 3", "what": "Between the two ends of its descents, Si2–O6 forms and H22 moves from O6 to N7.", "unstable_mode_per_cm": "157i", "that_mode_mostly_changes": ["O6–H22", "N7–H22"], "free_energy_at_25_C_kJ_per_mol": {"ωB97M-V": 57.8, "PBE0-D3(BJ)": 54.1, "r²SCAN-D4": 50.5, "LC-ωPBE-D3(BJ)": 55.0, "ωB97M-V in C-PCM": 59.7}, "energy_without_thermal_terms_by_ωB97M-V_kJ_per_mol": -3.6, "centre": "Si2", "centre's_charge": 0.64, "centre's_neighbours": [{"atoms": "Si2–Ge5", "group": "GeH₃, which leaves", "length_ang": 2.393, "bond_order": 0.95, "charge": 0.2}, {"atoms": "Si2–O1", "group": "OH", "length_ang": 1.71, "bond_order": 0.67, "charge": -0.93, "hydrogen_bonds_accepted": 0, "angle_from_the_leaving_atom": 106}, {"atoms": "Si2–Ge3", "group": "GeH₃", "length_ang": 2.393, "bond_order": 0.95, "charge": 0.2, "angle_from_the_leaving_atom": 113}, {"atoms": "Si2–Ge4", "group": "GeH₃", "length_ang": 2.386, "bond_order": 0.97, "charge": 0.23, "angle_from_the_leaving_atom": 114}, {"atoms": "Si2–O6", "group": "OH", "length_ang": 2.674, "bond_order": 0.11, "charge": -0.87, "hydrogen_bonds_accepted": 2, "angle_from_the_leaving_atom": 76}], "other_changing_bonds": [{"atoms": "O6–H22", "length_ang": 1.374, "bond_order": 0.3}, {"atoms": "N7–H22", "length_ang": 1.167, "bond_order": 0.57}]}, {"point": "intermediate 2", "what": "an adduct", "molecules": "Ge₃SiH₁₁O₂⁻ + NH₄⁺ + 3 H₂O", "free_energy_at_25_C_kJ_per_mol": {"ωB97M-V": 44.2, "PBE0-D3(BJ)": 40.6, "r²SCAN-D4": 33.7, "LC-ωPBE-D3(BJ)": 50.4, "ωB97M-V in C-PCM": 41.7}, "energy_without_thermal_terms_by_ωB97M-V_kJ_per_mol": -28.3, "centre": "Si2", "centre's_charge": 0.89, "centre's_neighbours": [{"atoms": "Si2–Ge5", "group": "GeH₃, which leaves", "length_ang": 2.41, "bond_order": 0.9, "charge": 0.14}, {"atoms": "Si2–O1", "group": "OH", "length_ang": 1.819, "bond_order": 0.46, "charge": -0.86, "hydrogen_bonds_accepted": 2, "angle_from_the_leaving_atom": 94}, {"atoms": "Si2–Ge3", "group": "GeH₃", "length_ang": 2.411, "bond_order": 0.9, "charge": 0.14, "angle_from_the_leaving_atom": 118}, {"atoms": "Si2–Ge4", "group": "GeH₃", "length_ang": 2.617, "bond_order": 0.67, "charge": -0.06, "angle_from_the_leaving_atom": 89}, {"atoms": "Si2–O9", "group": "OH", "length_ang": 1.712, "bond_order": 0.66, "charge": -0.86, "hydrogen_bonds_accepted": 1, "angle_from_the_leaving_atom": 121}]}, {"point": "saddle 4", "what": "Between the two ends of its descents, Si2–Ge5 breaks.", "unstable_mode_per_cm": "46i", "that_mode_mostly_changes": ["Si2–Ge5"], "free_energy_at_25_C_kJ_per_mol": {"ωB97M-V": 44.0, "PBE0-D3(BJ)": 46.5, "r²SCAN-D4": 41.2, "LC-ωPBE-D3(BJ)": 59.8, "ωB97M-V in C-PCM": 42.9}, "energy_without_thermal_terms_by_ωB97M-V_kJ_per_mol": -25.1, "note": "By ωB97M-V, with the thermal terms, it lies under a neighbouring minimum, and so is no barrier from that side.", "centre": "Si2", "centre's_charge": 1.03, "centre's_neighbours": [{"atoms": "Si2–Ge5", "group": "GeH₃, which leaves", "length_ang": 3.164, "bond_order": 0.27, "charge": -0.3}, {"atoms": "Si2–O1", "group": "OH", "length_ang": 1.73, "bond_order": 0.59, "charge": -0.85, "hydrogen_bonds_accepted": 2, "angle_from_the_leaving_atom": 174}, {"atoms": "Si2–Ge3", "group": "GeH₃", "length_ang": 2.391, "bond_order": 0.92, "charge": 0.16, "angle_from_the_leaving_atom": 80}, {"atoms": "Si2–Ge4", "group": "GeH₃", "length_ang": 2.389, "bond_order": 0.93, "charge": 0.18, "angle_from_the_leaving_atom": 79}, {"atoms": "Si2–O8", "group": "OH", "length_ang": 1.682, "bond_order": 0.71, "charge": -0.86, "hydrogen_bonds_accepted": 1, "angle_from_the_leaving_atom": 81}], "other_imaginary_modes_counted_as_real_per_cm": ["14i"]}, "intermediate 1", "saddle 2", "the products' complex"], "barrier_at_25_C_kJ_per_mol": {"ωB97M-V": 57.8, "PBE0-D3(BJ)": 54.1, "r²SCAN-D4": 50.5, "LC-ωPBE-D3(BJ)": 59.8, "ωB97M-V in C-PCM": 59.7}}, "net_reaction": {"about": "That bond's reaction with the neutral reagent, between separate molecules in the continuum with no explicit water, each at 1 mol/L but for water, which is pure. Against eight measured equilibria, ωB97M-V's net reactions are 28 kJ/mol (109%) too favourable for the four in which HF replaces a borate's OH, and 6 (47%) off on average for the rest.", "smiles": "O + O[Si]([GeH3])([GeH3])[GeH3] >> O[Si](O)([GeH3])[GeH3] + [GeH4]", "free_energy_at_25_C_kJ_per_mol": {"ωB97M-V": -86.4, "PBE0-D3(BJ)": -68.1, "r²SCAN-D4": -81.2, "LC-ωPBE-D3(BJ)": -76.7, "CCSD(T)": -80.2, "ωB97M-V in C-PCM": -90.4}, "energy_without_thermal_terms_by_ωB97M-V_kJ_per_mol": -68.3}, "other_saddles_or_held_points": {"about": "These are the structures' own B3LYP-D4 energies, with no thermal terms, above the reactants' complex. None is on the paths above.", "list": [{"between": ["the reactants' complex", "an adduct"], "is_a_saddle": true, "energy_kJ_per_mol": 70.1, "changing_bonds_ang": ["Si–O 2.16"]}, {"between": ["intermediate 1", "an adduct"], "is_a_saddle": true, "energy_kJ_per_mol": 70.6, "changing_bonds_ang": ["Si–Ge 2.58", "Si–O 1.88", "O–H 1.14", "N–H 1.39"]}]}, "starts_in_the_search": 10276, "series": ["Si–GeH₃, with OH or GeH₃ on the centre, in which what changes is the number of GeH₃ groups on the centre", "Si(OH)–GeH₃, with SiH₃ or GeH₃ on the centre, in which what changes is the number of GeH₃ groups on the centre", "M(OH) with three M′H₃ groups, one of which leaves, in which what changes is the elements M and M′", "Si(GeH₃)₂(OH)–GeH₃ with each etchant"], "structures_ang": {"the separate cluster": ["O -1.601 1.310 -0.637", "Si -0.357 0.302 -0.127", "Ge -1.096 -1.977 -0.010", "Ge 0.245 1.088 2.049", "Ge 1.526 0.444 -1.608", "H -1.980 1.153 -1.516", "H -2.286 -2.132 0.962", "H -1.546 -2.491 -1.396", "H 0.051 -2.884 0.485", "H -0.954 1.015 3.019", "H 0.738 2.549 1.998", "H 1.381 0.213 2.617", "H 2.654 -0.492 -1.122", "H 1.140 0.020 -3.042", "H 2.087 1.881 -1.673"], "the reactants' complex": ["O 0.035 -0.084 0.081", "Si 0.509 -0.455 1.586", "Ge 2.818 -1.125 1.657", "Ge 0.263 1.424 3.069", "Ge -0.782 -2.263 2.509", "O 0.216 0.803 -4.072", "N -1.073 2.217 -0.654", "O -2.282 0.872 -2.869", "O 1.696 -0.074 -1.955", "O -2.045 -1.245 -1.071", "H -1.617 1.925 -1.496", "H 3.094 -2.337 0.733", "H 3.254 -1.536 3.084", "H 3.770 0.008 1.202", "H 1.118 2.633 2.614", "H 0.686 1.090 4.519", "H -1.204 1.918 3.128", "H -0.305 -2.645 3.930", "H -0.689 -3.542 1.641", "H -2.285 -1.908 2.618", "H 0.306 0.161 -4.793", "H 0.779 0.446 -3.336", "H -1.703 2.607 0.053", "H -0.586 1.335 -0.280", "H -0.382 2.927 -0.914", "H -1.435 0.828 -3.372", "H -2.272 0.058 -2.311", "H 1.079 -0.112 -1.162", "H 2.020 -0.980 -2.069", "H -1.236 -0.865 -0.615", "H -1.749 -2.083 -1.454"], "saddle 1": ["O -0.705 0.246 0.686", "Si 0.408 -0.689 -0.188", "Ge -0.052 -1.393 -2.446", "Ge 2.540 -1.263 0.767", "Ge -0.583 -2.911 0.683", "O 1.145 0.941 -0.818", "N 1.718 2.593 0.986", "O -0.515 2.333 -2.494", "O -2.656 -0.685 2.398", "O -2.034 2.422 -0.228", "H -1.358 -0.207 1.268", "H -1.570 -1.283 -2.744", "H 0.311 -2.886 -2.638", "H 0.671 -0.607 -3.571", "H 3.099 -2.543 0.097", "H 3.648 -0.183 0.656", "H 2.404 -1.601 2.274", "H -0.742 -3.074 2.237", "H -2.014 -3.303 0.173", "H 0.254 -4.181 0.307", "H 1.416 1.719 0.012", "H 1.824 2.114 1.884", "H -0.946 1.736 -3.125", "H 2.590 3.095 0.799", "H 0.976 3.290 1.096", "H 0.583 1.427 -1.476", "H -1.168 2.447 -1.758", "H -3.485 -0.836 1.917", "H -2.429 -1.555 2.764", "H -1.804 3.182 0.327", "H -1.530 1.658 0.155"], "intermediate 1": ["O -0.929 1.349 0.246", "Si -1.536 -0.033 -0.453", "Ge -2.210 0.624 -2.654", "Ge -3.273 -0.928 0.928", "Ge 1.903 -0.700 -2.828", "O -0.502 1.258 2.873", "N 1.913 1.653 0.093", "O -0.382 -1.226 -0.531", "O 1.945 0.084 2.448", "O 0.927 -2.274 1.630", "H 2.319 2.589 0.191", "H -2.425 -0.604 -3.564", "H -3.539 1.411 -2.601", "H -1.153 1.533 -3.316", "H -3.844 -2.234 0.336", "H -2.735 -1.242 2.342", "H -4.437 0.074 1.079", "H 1.601 -0.099 -4.275", "H 2.873 0.508 -2.394", "H 3.094 -1.650 -3.305", "H 2.645 -0.010 3.112", "H -0.833 1.344 1.244", "H 2.302 1.193 -0.746", "H 0.389 0.830 2.856", "H 2.112 1.083 0.945", "H 0.322 -1.132 -1.257", "H 0.878 1.716 -0.002", "H -1.089 0.604 3.282", "H 1.672 -0.839 2.195", "H 0.439 -1.949 0.834", "H 1.554 -2.932 1.292"], "saddle 2": ["O -0.854 -1.039 0.381", "Si 0.285 -1.354 -0.738", "Ge 2.275 -2.260 0.251", "Ge -0.646 -2.785 -2.423", "Ge 0.200 -0.273 3.191", "O 0.827 0.048 -1.482", "N 1.507 2.030 0.426", "O -1.220 1.415 -2.605", "O -2.437 1.010 -0.184", "O -1.037 2.966 1.116", "H -0.436 -0.728 1.546", "H 1.960 -3.441 1.197", "H 3.045 -1.202 1.077", "H 3.251 -2.790 -0.826", "H -1.154 -4.117 -1.825", "H -1.852 -2.112 -3.122", "H 0.376 -3.144 -3.528", "H 0.718 -1.423 4.135", "H 1.460 0.676 3.203", "H -0.742 0.505 4.185", "H 1.355 1.315 -0.321", "H 1.911 1.576 1.253", "H -1.652 0.918 -3.317", "H 2.145 2.759 0.091", "H 0.579 2.450 0.686", "H 0.132 0.555 -1.986", "H -1.814 1.313 -1.822", "H -3.370 0.813 -0.009", "H -1.919 0.186 0.058", "H -1.268 3.823 0.727", "H -1.626 2.310 0.665"], "the products' complex": ["O -0.044 0.536 0.632", "Si -1.094 0.009 -0.473", "Ge -0.697 1.044 -2.607", "Ge -3.334 0.486 0.279", "Ge 2.798 -1.608 -1.773", "O 0.714 -1.129 2.546", "N 2.197 1.720 0.009", "O -0.989 -1.624 -0.772", "O -0.813 -3.128 1.502", "O -0.848 2.347 2.453", "H 2.186 2.686 0.351", "H -1.391 0.316 -3.783", "H -1.215 2.503 -2.625", "H 0.812 1.113 -2.948", "H -4.419 0.134 -0.770", "H -3.695 -0.307 1.562", "H -3.532 1.983 0.625", "H 1.612 -1.980 -2.677", "H 3.348 -0.233 -2.191", "H 3.908 -2.665 -1.920", "H -0.979 -2.217 0.024", "H 0.433 -0.469 1.844", "H 2.319 1.727 -1.010", "H -1.659 -3.175 1.973", "H 2.992 1.227 0.429", "H 2.339 -1.547 -0.308", "H 1.260 1.214 0.264", "H 0.398 -0.759 3.384", "H -0.275 -2.460 2.001", "H -0.575 1.681 1.766", "H -1.759 2.576 2.215"], "saddle 3": ["O -3.618 -1.337 0.521", "Si -1.929 -1.190 0.301", "Ge -1.450 -2.236 -1.798", "Ge -1.708 1.185 0.338", "Ge -0.918 -2.303 2.162", "O 0.694 -0.784 -0.022", "N 1.323 0.441 -2.157", "O 1.671 3.036 1.290", "O 1.920 0.423 1.907", "O 2.226 3.102 -1.388", "H -3.974 -2.237 0.568", "H -2.674 -3.044 -2.306", "H -0.263 -3.221 -1.718", "H -1.117 -1.206 -2.902", "H -0.934 1.745 -0.872", "H -0.989 1.667 1.616", "H -3.106 1.855 0.331", "H -0.277 -1.309 3.158", "H 0.183 -3.299 1.735", "H -1.970 -3.115 2.965", "H 1.077 -1.671 -0.085", "H 1.038 -0.137 -1.184", "H 1.677 1.389 -1.929", "H 0.502 0.530 -2.761", "H 2.046 -0.065 -2.676", "H 0.724 3.228 1.369", "H 1.749 2.077 1.551", "H 1.433 0.198 2.714", "H 1.427 -0.075 1.160", "H 3.179 3.254 -1.477", "H 2.057 3.103 -0.411"], "intermediate 2": ["O 1.029 0.659 0.059", "Si 0.438 -1.015 -0.333", "Ge 1.476 -1.034 -2.509", "Ge -0.626 -3.347 -0.860", "Ge 1.640 -2.027 1.494", "O -2.260 3.480 0.608", "N -0.381 2.595 -1.297", "O 0.821 1.509 2.644", "O -1.129 -0.361 -0.116", "O -1.875 1.202 2.036", "H 1.981 0.751 -0.098", "H 2.035 -2.424 -2.898", "H 2.640 -0.020 -2.693", "H 0.429 -0.676 -3.598", "H 0.414 -4.461 -1.221", "H -1.452 -4.040 0.284", "H -1.633 -3.446 -2.064", "H 2.159 -3.447 1.159", "H 0.706 -2.196 2.722", "H 2.865 -1.218 2.005", "H -2.199 2.669 1.181", "H 0.218 3.360 -1.623", "H 0.199 1.875 -0.785", "H -0.829 2.156 -2.108", "H -1.117 2.973 -0.652", "H 1.186 0.804 3.200", "H 0.944 1.186 1.714", "H -3.182 3.513 0.311", "H -1.846 -0.990 -0.276", "H -0.991 1.355 2.441", "H -1.660 0.614 1.273"], "saddle 4": ["O 0.401 1.040 0.918", "Si -0.384 -0.502 0.929", "Ge 1.344 -2.001 1.625", "Ge -2.221 -0.178 2.420", "Ge -1.883 -3.273 0.638", "O 1.464 0.012 -2.448", "N 0.493 2.568 -3.045", "O -0.695 -0.452 -0.723", "O -0.760 3.036 -0.587", "O 2.914 0.999 -0.293", "H 0.590 1.404 1.798", "H 0.912 -2.811 2.866", "H 2.651 -1.248 2.005", "H 1.718 -3.007 0.513", "H -2.281 -1.306 3.472", "H -2.120 1.168 3.192", "H -3.569 -0.160 1.666", "H -1.930 -4.010 -0.778", "H -1.376 -4.527 1.474", "H -3.430 -3.444 0.978", "H 0.685 -0.238 -1.902", "H 2.124 0.287 -1.770", "H 1.249 3.233 -3.240", "H 0.006 2.834 -2.153", "H -0.172 2.581 -3.826", "H 0.890 1.600 -2.926", "H -1.178 -1.237 -1.028", "H -0.568 3.883 -0.157", "H -0.348 2.352 -0.006", "H 2.053 1.057 0.182", "H 3.419 0.337 0.205"]}, "run_times": ["search by a learned potential (OrbMol-v2) plus a model of solvation (31 atoms): 981 s on 32 vCPUs (AMD EPYC).", "convergence of saddles, with the descents to their ends, by B3LYP-D4 in C-PCM water, in PySCF, 6 runs (31 atoms): 939 to 1,451 s each on 16 vCPUs (AMD EPYC, Intel Xeon).", "relaxation of the lowest candidates by B3LYP-D4 in C-PCM water, in PySCF, 5 runs (31 atoms): 68 to 657 s each on 16 vCPUs (AMD EPYC).", "vibrations by B3LYP-D4 in C-PCM water, in PySCF, 8 runs (31 atoms): 864 to 1,456 s each on 32 vCPUs (AMD EPYC, Intel Xeon).", "def2-TZVPD single points in PySCF, in four functionals in SMD water, and in ωB97M-V also in C-PCM and a vacuum, 10 runs (31 atoms): 703 to 2,279 s each on 8 vCPUs (AMD EPYC, Intel Xeon).", "search by a learned potential (OrbMol-v2) plus a model of solvation, 3 runs (13 to 16 atoms): 23 to 433 s each on 16 vCPUs (AMD EPYC, Intel Xeon).", "relaxation of the lowest candidates by B3LYP-D4 in C-PCM water, in PySCF (15 atoms): 36 s on 8 vCPUs (AMD EPYC).", "vibrations by B3LYP-D4 in C-PCM water, in PySCF, 2 runs (13 to 15 atoms): 135 to 199 s each on 16 vCPUs (AMD EPYC, Intel Xeon).", "relaxation of the lowest candidates by B3LYP-D4 in C-PCM water, in PySCF, 4 runs (3 to 16 atoms): 17 to 197 s each on 4 vCPUs (AMD EPYC).", "vibrations by B3LYP-D4 in C-PCM water, in PySCF, 3 runs (3 to 16 atoms): 7 to 267 s each on 4 vCPUs (AMD EPYC).", "search by a learned potential (OrbMol-v2) plus a model of solvation, 2 runs (3 to 5 atoms): 10 to 15 s each on 4 vCPUs (AMD EPYC).", "def2-TZVPD single points in PySCF, in four functionals in SMD water, and in ωB97M-V also in C-PCM and a vacuum, 5 runs (3 to 16 atoms): 18 to 213 s each on 4 vCPUs (AMD EPYC)."]}